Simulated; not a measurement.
{"material": "amorphous Ta₂Ti₂O₉ on monolayer MoS₂", "family": "amorphous insulators on monolayer channels", "design": {"channel": "MoS2", "host": "Ta", "guest": "Ti", "share": 0.5, "nitrogen": 0}, "what": "one cell of amorphous Ta₂Ti₂O₉", "formula": "Ta16Ti16O72", "method": "Quenched from the melt with the learned potential PET-MAD, which also gave the vibrations, and relaxed with its cell in r²SCAN (our DFT code). The gap with vibrations is from one snapshot, so its difference from the gap at rest is noisy. A gap is at Γ. It passes over one filled level for every 20 anions, and up to as many empty ones that are spread over fewer than ten atoms. The optical permittivity is from r²SCAN in VASP.", "check_against_measurements": {"summary": "This method failed its check, against 20 barriers for holes by photoemission on MoS₂ and WS₂ of one or more layers. A change of insulator was 1.31 eV off (root mean square), where 0.5 was allowed and predicting no change gives 1.28. The values were 1.0 eV off, and the worst, one each of TiO₂ and ZnO, 2.5 eV. Three changes of channel on silica were 0.95 eV off, against 0.57. Six conduction edges by internal photoemission were from 0.4 eV too low to 1.4 eV too high. These figures are from before hydrogen was tethered to the anions in the melt. The channel's gap, which the barrier for electrons subtracts, is unchecked, as are the density, the permittivity and the bonds.", "properties": {}}, "caveats": ["By our own rule, a cell is partly crystallised if its cations' strongest Bragg peak is over half a perfect crystal's. Glassy ones have 0.15 to 0.4 of it, and some lie between.", "The hybrid's gaps of these glasses can miss those of real films by about 2 eV either way. Silica's is 9.9 eV against a measured 8.9 (Afanas'ev and Stesmans, 2000)."], "quench_ps": 14.7, "partly_crystallised": false, "density_g_cm3": 5.23, "optical_permittivity_zz": 4.356, "gap_ev": {"r2scan": 3.572, "hse06": 4.742, "dielectric_dependent_pbe0": 5.316, "dielectric_dependent_pbe0_with_vibrations": 4.947}, "cations": {"Ta": {"anions_around": 5.5, "median_bond_angstrom": 1.925}, "Ti": {"anions_around": 5.0, "median_bond_angstrom": 1.892}}, "largest_force_left_ev_angstrom": 0.069, "structure_from_learned_potential": {"lattice_angstrom": [[11.491, 0.0, 0.0], [0.0, 11.491, 0.0], [0.0, 0.0, 11.491]], "sites_fractional": [["Ta", 0.2954, 0.1704, 0.9338], ["Ta", 0.9646, 0.4914, 0.3772], ["O", 0.3982, 0.699, 0.2421], ["O", 0.9274, 0.5871, 0.5068], ["O", 0.2052, 0.8316, 0.1875], ["O", 0.7028, 0.3502, 0.0034], ["O", 0.6593, 0.261, 0.4919], ["Ti", 0.6573, 0.7474, 0.1451], ["O", 0.0952, 0.4173, 0.2675], ["O", 0.5886, 0.9865, 0.4727], ["Ta", 0.2461, 0.4354, 0.3625], ["O", 0.3445, 0.3407, 0.8849], ["O", 0.5852, 0.8897, 0.201], ["Ti", 0.3771, 0.3873, 0.7338], ["Ta", 0.2057, 0.0441, 0.6749], ["Ta", 0.1021, 0.3384, 0.6323], ["O", 0.8705, 0.3267, 0.8357], ["O", 0.5233, 0.7361, 0.0343], ["O", 0.0321, 0.006, 0.1714], ["O", 0.0418, 0.7774, 0.8443], ["O", 0.6409, 0.1413, 0.2878], ["Ta", 0.9988, 0.384, 0.914], ["Ti", 0.6607, 0.7077, 0.4466], ["O", 0.6384, 0.5493, 0.8892], ["Ti", 0.5956, 0.2216, 0.9802], ["O", 0.3941, 0.544, 0.9955], ["O", 0.0969, 0.3112, 0.7967], ["Ti", 0.9964, 0.3037, 0.2018], ["O", 0.2029, 0.0505, 0.9996], ["O", 0.4426, 0.8898, 0.6261], ["O", 0.8673, 0.2076, 0.2651], ["O", 0.3734, 0.9472, 0.1126], ["O", 0.2369, 0.6634, 0.79], ["O", 0.6863, 0.587, 0.1197], ["Ti", 0.1973, 0.1402, 0.3998], ["O", 0.2947, 0.845, 0.4114], ["Ti", 0.7635, 0.4504, 0.8619], ["Ti", 0.7235, 0.2701, 0.3446], ["O", 0.3162, 0.6977, 0.5733], ["O", 0.2627, 0.0742, 0.2745], ["O", 0.825, 0.9884, 0.2123], ["O", 0.2464, 0.4169, 0.6503], ["Ti", 0.1379, 0.8827, 0.4614], ["Ti", 0.9486, 0.0703, 0.3084], ["O", 0.7352, 0.8164, 0.5293], ["O", 0.7027, 0.7158, 0.2996], ["O", 0.4983, 0.3211, 0.0774], ["Ti", 0.7499, 0.449, 0.1244], ["O", 0.2507, 0.2716, 0.0605], ["O", 0.1482, 0.6164, 0.0901], ["O", 0.0687, 0.1965, 0.3087], ["O", 0.8304, 0.5596, 0.7476], ["O", 0.4759, 0.741, 0.7991], ["Ta", 0.354, 0.6813, 0.4039], ["O", 0.9617, 0.6196, 0.2743], ["Ta", 0.8182, 0.4978, 0.6007], ["Ti", 0.4996, 0.6096, 0.8908], ["O", 0.9477, 0.3843, 0.6277], ["O", 0.6651, 0.096, 0.0464], ["O", 0.8686, 0.4893, 0.9781], ["Ti", 0.6647, 0.0251, 0.1882], ["O", 0.2015, 0.6189, 0.3373], ["O", 0.2714, 0.917, 0.7581], ["Ta", 0.0969, 0.6975, 0.2172], ["O", 0.2773, 0.7601, 0.9799], ["O", 0.0834, 0.5258, 0.8952], ["O", 0.0729, 0.0204, 0.4123], ["O", 0.2822, 0.0344, 0.5202], ["O", 0.5031, 0.7592, 0.4429], ["Ta", 0.3394, 0.7685, 0.7185], ["Ti", 0.1431, 0.6717, 0.9182], ["Ti", 0.2178, 0.9886, 0.1485], ["O", 0.2749, 0.2818, 0.4055], ["O", 0.8423, 0.0441, 0.4413], ["O", 0.6105, 0.2351, 0.8268], ["O", 0.8913, 0.4234, 0.2115], ["O", 0.6709, 0.3774, 0.2482], ["O", 0.4674, 0.2865, 0.6451], ["O", 0.1039, 0.4358, 0.4744], ["O", 0.0671, 0.0576, 0.7693], ["O", 0.7693, 0.8257, 0.0671], ["O", 0.8409, 0.3952, 0.4266], ["Ta", 0.9855, 0.9153, 0.7711], ["Ta", 0.6251, 0.2489, 0.6546], ["Ta", 0.3788, 0.7873, 0.1006], ["O", 0.3201, 0.4374, 0.2155], ["O", 0.7099, 0.3868, 0.6849], ["O", 0.6869, 0.0933, 0.6569], ["O", 0.8553, 0.9309, 0.6789], ["O", 0.2862, 0.1538, 0.7638], ["O", 0.997, 0.7831, 0.1031], ["O", 0.4496, 0.5171, 0.763], ["Ta", 0.9106, 0.9133, 0.0798], ["Ta", 0.3626, 0.3976, 0.0618], ["O", 0.0953, 0.8975, 0.6209], ["O", 0.0159, 0.289, 0.0468], ["Ta", 0.7422, 0.9805, 0.5493], ["O", 0.0581, 0.796, 0.3724], ["Ti", 0.4429, 0.9237, 0.4846], ["O", 0.6884, 0.5715, 0.5219], ["O", 0.372, 0.5177, 0.4341], ["O", 0.4433, 0.133, 0.9642], ["O", 0.1293, 0.1868, 0.5752], ["O", 0.923, 0.9608, 0.9245]]}, "structure_after_r2scan": {"lattice_angstrom": [[11.544, 0.043, -0.057], [0.043, 11.708, 0.113], [-0.057, 0.113, 11.307]], "sites_fractional": [["Ta", 0.2927, 0.1818, 0.932], ["Ta", 0.9682, 0.4893, 0.3751], ["O", 0.3917, 0.699, 0.2432], ["O", 0.9327, 0.5824, 0.5074], ["O", 0.2039, 0.8303, 0.179], ["O", 0.6945, 0.3572, 0.0018], ["O", 0.6617, 0.2669, 0.4892], ["Ti", 0.6567, 0.7533, 0.1447], ["O", 0.0965, 0.4143, 0.2682], ["O", 0.5825, 0.9817, 0.4712], ["Ta", 0.2474, 0.4338, 0.3673], ["O", 0.3576, 0.3435, 0.879], ["O", 0.59, 0.8955, 0.2014], ["Ti", 0.3846, 0.3945, 0.728], ["Ta", 0.2054, 0.0427, 0.6766], ["Ta", 0.1056, 0.3334, 0.6372], ["O", 0.8721, 0.3245, 0.8377], ["O", 0.5218, 0.7364, 0.0391], ["O", 0.0321, 0.0031, 0.1736], ["O", 0.039, 0.7725, 0.8427], ["O", 0.6437, 0.1448, 0.2866], ["Ta", 0.9999, 0.3781, 0.916], ["Ti", 0.6573, 0.7107, 0.4507], ["O", 0.6458, 0.5549, 0.884], ["Ti", 0.5915, 0.2284, 0.9837], ["O", 0.399, 0.5448, 0.9936], ["O", 0.1052, 0.302, 0.8063], ["Ti", 0.9961, 0.3025, 0.2059], ["O", 0.2031, 0.065, 0.0047], ["O", 0.4365, 0.8859, 0.6285], ["O", 0.8696, 0.2088, 0.2703], ["O", 0.3714, 0.9412, 0.1072], ["O", 0.2317, 0.6545, 0.7845], ["O", 0.6951, 0.5938, 0.1193], ["Ti", 0.2004, 0.1392, 0.3996], ["O", 0.2924, 0.8428, 0.409], ["Ti", 0.7648, 0.4493, 0.8579], ["Ti", 0.7245, 0.2711, 0.3409], ["O", 0.3131, 0.7005, 0.5768], ["O", 0.2659, 0.0698, 0.2757], ["O", 0.8261, 0.9945, 0.2114], ["O", 0.2469, 0.4146, 0.6524], ["Ti", 0.138, 0.8809, 0.4602], ["Ti", 0.95, 0.0686, 0.309], ["O", 0.7317, 0.8178, 0.5317], ["O", 0.6995, 0.7183, 0.3021], ["O", 0.4939, 0.3217, 0.0872], ["Ti", 0.7522, 0.4552, 0.121], ["O", 0.2432, 0.2896, 0.0507], ["O", 0.1496, 0.6215, 0.088], ["O", 0.0718, 0.1927, 0.3069], ["O", 0.837, 0.5504, 0.7463], ["O", 0.473, 0.7424, 0.803], ["Ta", 0.3499, 0.6783, 0.4079], ["O", 0.9647, 0.6176, 0.2722], ["Ta", 0.8212, 0.4941, 0.5947], ["Ti", 0.5043, 0.6085, 0.8874], ["O", 0.9543, 0.3814, 0.6337], ["O", 0.6646, 0.1032, 0.0446], ["O", 0.8689, 0.4819, 0.9811], ["Ti", 0.666, 0.0292, 0.1882], ["O", 0.1989, 0.6174, 0.3412], ["O", 0.2671, 0.9139, 0.7623], ["Ta", 0.0967, 0.6995, 0.217], ["O", 0.2775, 0.7582, 0.9671], ["O", 0.0795, 0.5197, 0.8953], ["O", 0.074, 0.0196, 0.4147], ["O", 0.2797, 0.0298, 0.5194], ["O", 0.4989, 0.755, 0.4461], ["Ta", 0.3333, 0.7679, 0.726], ["Ti", 0.1399, 0.6642, 0.9134], ["Ti", 0.2204, 0.9879, 0.1479], ["O", 0.2758, 0.2797, 0.4033], ["O", 0.8396, 0.0395, 0.4405], ["O", 0.6077, 0.2362, 0.8273], ["O", 0.8925, 0.4229, 0.2148], ["O", 0.673, 0.381, 0.2457], ["O", 0.4701, 0.2922, 0.6393], ["O", 0.1059, 0.4313, 0.4764], ["O", 0.0657, 0.0522, 0.765], ["O", 0.7673, 0.833, 0.0668], ["O", 0.8432, 0.3983, 0.4317], ["Ta", 0.9858, 0.911, 0.7671], ["Ta", 0.626, 0.2504, 0.6534], ["Ta", 0.3725, 0.7839, 0.0959], ["O", 0.3194, 0.4417, 0.2178], ["O", 0.7133, 0.384, 0.6842], ["O", 0.6833, 0.0951, 0.652], ["O", 0.8518, 0.9301, 0.6798], ["O", 0.2898, 0.1473, 0.763], ["O", 0.9916, 0.7844, 0.1072], ["O", 0.4541, 0.5243, 0.7567], ["Ta", 0.9099, 0.9153, 0.0807], ["Ta", 0.3627, 0.4023, 0.0635], ["O", 0.094, 0.8927, 0.6205], ["O", 0.01, 0.2808, 0.0503], ["Ta", 0.7376, 0.9796, 0.549], ["O", 0.0576, 0.7991, 0.3669], ["Ti", 0.4382, 0.9184, 0.4839], ["O", 0.6912, 0.5748, 0.5245], ["O", 0.3702, 0.5167, 0.4408], ["O", 0.4373, 0.1418, 0.9725], ["O", 0.1324, 0.1859, 0.5755], ["O", 0.9283, 0.9588, 0.923]]}, "run_times": ["r²SCAN and HSE06 on the channel in our DFT code, 2 runs (3 to 12 atoms): 8 to 30 s each on 16 vCPUs (AMD EPYC, Intel Xeon).", "melt, quench and vibrations of the glass with PET-MAD, 6 runs (104 atoms): 1,567 to 2,513 s each on 4 vCPUs (AMD EPYC).", "r²SCAN relaxation of the glass in our DFT code, 6 runs (104 atoms): 155 to 322 s each on 16 vCPUs (AMD EPYC, Intel Xeon).", "levels of the glass in our DFT code, once with HSE06 and twice with dielectric-dependent PBE0, 6 runs (104 atoms): 269 to 443 s each on 16 vCPUs (AMD EPYC, Intel Xeon).", "melt and quench of the film with PET-MAD, 16 runs (129 atoms): 1,943 to 2,705 s each on 4 vCPUs (AMD EPYC).", "relaxation of the sheet on the film with PET-MAD and D3, 16 runs (165 atoms): 451 to 727 s each on 4 vCPUs (AMD EPYC).", "r²SCAN+rVV10 relaxation of the stack in our DFT code, 16 runs (165 atoms): 68 to 344 s each on 16 vCPUs (AMD EPYC, Intel Xeon)."]}